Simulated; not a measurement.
{"series": "the reactions of one N vacancy (at N69, a vacancy of N) in a stack of Al₀.₂₅Ga₀.₇₅N on GaN(0001), by the reagent", "what_changes": "the reagent", "about": "These values are gathered from the members' own records, and the series may have further members that aren't given here. A pair of members is compared in the methods that have both. The methods disagree on it if two put it in opposite orders, each by more than any stated margin, and it's otherwise too close to tell if one is within that margin. Signs are counted likewise. A percentage is null where the mean size is within the margin. Agreement between methods doesn't show that they're right.", "quantities": [{"quantity": "the barrier from the start, in eV", "methods_and_checks": ["Plane-wave PAW DFT, with waves that fade out about a cutoff of 510 eV and end at 561, the one k-point (¼, ¼, ¼) and 0.01 eV of Gaussian smearing. A learned potential proposed each route, and r²SCAN and HSE06 each relaxed its ends and its elastic band, unless a member's note says otherwise. The other hybrids are single points on HSE06's path, and the other functionals on r²SCAN's. Each member has its own lowest route, so the partner atoms can differ, as well as what the series changes. A route has a start and an end. Each is this route's own local minimum, with the reactants or the products side by side, and their lowest form can lie well under it. Against 10 measured activation energies of H₂'s reaction with dangling bonds and of the H's loss, with zero-point terms, HSE06 was 0.35 eV off on average (16% of their size). That missed our marks, but beat predicting no change between like cases. The others' mean misses were: HISS 0.36 eV (17%), r²SCAN 0.39 eV (18%). At the Si and Ge of a channel, its barriers counted from H₂ in the gas were on average 0.33 eV too low (21%), and its energies to free an H atom 0.48 eV too high (18%). Some of the measured barriers count from H₂ dissolved in the oxide, which could move that first error by 0.1 eV (6%) either way. Those are all in Si, SiGe, SiC or SiO₂, and no other material's, passivant's or step's energy was checked."], "members": [{"member": "H that leaves", "note": "The step is H in the N vacancy → the vacancy + H on a nearby anion, in a cell of charge +2. In r²SCAN another route's end, with the products placed otherwise, lies 0.56 eV under this one's, so the barrier from there is that much higher.", "HSE06": 2.4, "HISS": 2.67, "r²SCAN": 2.3}, {"member": "H₂", "note": "The step is the N vacancy + H₂ → 2 H on its cations, in a cell of charge +1. The two paths differ in whether Ga53–H321 changes, so some of the functionals' spread may come from that.", "HSE06": 0.17, "HISS": 0.18, "r²SCAN": 0.12}], "agreement": {"margin": 0.05, "all methods": {"on_each_member's_sign": {"agree": 2, "disagree": 0}, "on_each_pair's_order": {"agree": 1, "disagree": 0}}, "HISS against HSE06": {"on_each_member's_sign": {"agree": 2, "disagree": 0}, "on_each_pair's_order": {"agree": 1, "disagree": 0}, "mean_difference": 0.14, "mean_absolute_difference_as_percent_of_the_mean_size": 10.9, "mean_absolute_difference_in_changes_between_members_as_percent_of_their_mean_size": 11.7}, "r²SCAN against HSE06": {"on_each_member's_sign": {"agree": 2, "disagree": 0}, "on_each_pair's_order": {"agree": 1, "disagree": 0}, "mean_difference": -0.075, "mean_absolute_difference_as_percent_of_the_mean_size": 5.8, "mean_absolute_difference_in_changes_between_members_as_percent_of_their_mean_size": 2.2}}}, {"quantity": "the reverse barrier, in eV", "methods_and_checks": ["Plane-wave PAW DFT, with waves that fade out about a cutoff of 510 eV and end at 561, the one k-point (¼, ¼, ¼) and 0.01 eV of Gaussian smearing. A learned potential proposed each route, and r²SCAN and HSE06 each relaxed its ends and its elastic band, unless a member's note says otherwise. The other hybrids are single points on HSE06's path, and the other functionals on r²SCAN's. Each member has its own lowest route, so the partner atoms can differ, as well as what the series changes. A route has a start and an end. Each is this route's own local minimum, with the reactants or the products side by side, and their lowest form can lie well under it. Against 10 measured activation energies of H₂'s reaction with dangling bonds and of the H's loss, with zero-point terms, HSE06 was 0.35 eV off on average (16% of their size). That missed our marks, but beat predicting no change between like cases. The others' mean misses were: HISS 0.36 eV (17%), r²SCAN 0.39 eV (18%). At the Si and Ge of a channel, its barriers counted from H₂ in the gas were on average 0.33 eV too low (21%), and its energies to free an H atom 0.48 eV too high (18%). Some of the measured barriers count from H₂ dissolved in the oxide, which could move that first error by 0.1 eV (6%) either way. Those are all in Si, SiGe, SiC or SiO₂, and no other material's, passivant's or step's energy was checked."], "members": [{"member": "H that leaves", "note": "The step is H in the N vacancy → the vacancy + H on a nearby anion, in a cell of charge +2. In r²SCAN another route's end, with the products placed otherwise, lies 0.56 eV under this one's, so the barrier from there is that much higher.", "HSE06": 0.91, "HISS": 0.99, "r²SCAN": 0.77}, {"member": "H₂", "note": "The step is the N vacancy + H₂ → 2 H on its cations, in a cell of charge +1. The two paths differ in whether Ga53–H321 changes, so some of the functionals' spread may come from that.", "HSE06": 1.92, "HISS": 2.16, "r²SCAN": 1.92}], "agreement": {"margin": 0.05, "all methods": {"on_each_member's_sign": {"agree": 2, "disagree": 0}, "on_each_pair's_order": {"agree": 1, "disagree": 0}}, "HISS against HSE06": {"on_each_member's_sign": {"agree": 2, "disagree": 0}, "on_each_pair's_order": {"agree": 1, "disagree": 0}, "mean_difference": 0.16, "mean_absolute_difference_as_percent_of_the_mean_size": 11.3, "mean_absolute_difference_in_changes_between_members_as_percent_of_their_mean_size": 15.8}, "r²SCAN against HSE06": {"on_each_member's_sign": {"agree": 2, "disagree": 0}, "on_each_pair's_order": {"agree": 1, "disagree": 0}, "mean_difference": -0.07, "mean_absolute_difference_as_percent_of_the_mean_size": 4.9, "mean_absolute_difference_in_changes_between_members_as_percent_of_their_mean_size": 13.9}}}, {"quantity": "the reaction energy, in eV", "methods_and_checks": ["Plane-wave PAW DFT, with waves that fade out about a cutoff of 510 eV and end at 561, the one k-point (¼, ¼, ¼) and 0.01 eV of Gaussian smearing. A learned potential proposed each route, and r²SCAN and HSE06 each relaxed its ends and its elastic band, unless a member's note says otherwise. The other hybrids are single points on HSE06's path, and the other functionals on r²SCAN's. Each member has its own lowest route, so the partner atoms can differ, as well as what the series changes. A route has a start and an end. Each is this route's own local minimum, with the reactants or the products side by side, and their lowest form can lie well under it. Against 10 measured activation energies of H₂'s reaction with dangling bonds and of the H's loss, with zero-point terms, HSE06 was 0.35 eV off on average (16% of their size). That missed our marks, but beat predicting no change between like cases. The others' mean misses were: HISS 0.36 eV (17%), r²SCAN 0.39 eV (18%). At the Si and Ge of a channel, its barriers counted from H₂ in the gas were on average 0.33 eV too low (21%), and its energies to free an H atom 0.48 eV too high (18%). Some of the measured barriers count from H₂ dissolved in the oxide, which could move that first error by 0.1 eV (6%) either way. Those are all in Si, SiGe, SiC or SiO₂, and no other material's, passivant's or step's energy was checked."], "members": [{"member": "H that leaves", "note": "The step is H in the N vacancy → the vacancy + H on a nearby anion, in a cell of charge +2. In r²SCAN another route's end, with the products placed otherwise, lies 0.56 eV under this one's, so the barrier from there is that much higher.", "HSE06": 1.48, "HISS": 1.68, "r²SCAN": 1.53}, {"member": "H₂", "note": "The step is the N vacancy + H₂ → 2 H on its cations, in a cell of charge +1. The two paths differ in whether Ga53–H321 changes, so some of the functionals' spread may come from that.", "HSE06": -1.74, "HISS": -1.98, "r²SCAN": -1.8}], "agreement": {"margin": 0.05, "all methods": {"on_each_member's_sign": {"agree": 2, "disagree": 0}, "on_each_pair's_order": {"agree": 1, "disagree": 0}}, "HISS against HSE06": {"on_each_member's_sign": {"agree": 2, "disagree": 0}, "on_each_pair's_order": {"agree": 1, "disagree": 0}, "mean_difference": -0.02, "mean_absolute_difference_as_percent_of_the_mean_size": 13.7, "mean_absolute_difference_in_changes_between_members_as_percent_of_their_mean_size": 13.7}, "r²SCAN against HSE06": {"on_each_member's_sign": {"agree": 2, "disagree": 0}, "on_each_pair's_order": {"agree": 1, "disagree": 0}, "mean_difference": -0.005, "mean_absolute_difference_as_percent_of_the_mean_size": 3.4, "mean_absolute_difference_in_changes_between_members_as_percent_of_their_mean_size": 3.4}}}]}